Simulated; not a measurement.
{"formula": "AgAuCl6", "space_group": "C2/m", "property": "electric field gradients and quadrupole couplings", "method": {"name": "r²SCAN+rVV10", "program": "dft", "known_error": "These runs use's own PAW data, which differ from the ground state's."}, "notes": ["The gradients are for atoms at rest. Vzz is the tensor's principal value of largest size. A coupling is the size of eQVzz/h, for the isotope's tabulated quadrupole moment Q (Stone, IAEA, INDC(NDS)-0833, 2021). A site's number counts its element's sites in the structure's order.", "Spin–orbit coupling is left out, which can move the gradients at and beside Au. In our tests it moved some heavy elements' by next to nothing, and Bi's in Bi₂Se₃ by over half.", "The remaining notes are on the crystal's structure and ground state.", "r²SCAN+rVV10 puts Cu's and Ag's filled d levels too high, so such a compound's gap is typically 1 to 2 eV too narrow, and can close."], "caution": "The crystal's structure or ground state is in some doubt; see the notes after the results.", "values": {"sites": {"Ag": {"Vzz_1e21_V_per_m2": 17.5, "asymmetry": 0.17}, "Au": {"Vzz_1e21_V_per_m2": 2.23, "asymmetry": 0.55, "Vzz_axis": "at 73° to its shortest bond (to Cl)", "isotope": "197Au", "quadrupole_coupling_size_MHz": 29.6, "highest_NQR_line_MHz": 15.5}, "Cl1": {"Vzz_1e21_V_per_m2": 51.8, "asymmetry": 0.01, "isotope": "35Cl", "quadrupole_coupling_size_MHz": 102, "highest_NQR_line_MHz": 51.2}, "Cl2": {"Vzz_1e21_V_per_m2": 26.4, "asymmetry": 0.39, "isotope": "35Cl", "quadrupole_coupling_size_MHz": 52.2, "highest_NQR_line_MHz": 26.8}}}, "structure": {"cell": {"a": 7.27, "b": 8.262, "c": 7.346, "beta": 103.59}, "sites": [["Ag", "2a", 0, 0, 0], ["Au", "2c", 0, 0, 0.5], ["Cl", "4i", 0.3511, 0, -0.034], ["Cl", "8j", 0.0529, 0.1952, 0.2957]], "relaxed_in": "r²SCAN+rVV10", "starting_structure": "a calculated one from the Alexandria database"}, "ground_state": {"method": "r²SCAN+rVV10", "program": "dft", "energy_above_hull_meV_per_atom": 54, "magnetic_order": "none"}, "notes_on_the_results": {"notes": ["By Löwdin's projections in the DFT code, Au's d orbitals hold 9.23 electrons, and dxy + dx²−y² − (dxz + dyz)/2 − dz² is −0.45, with z along the axis of Vzz. These counts move charge from anions to cations, so they compare only between sites with like neighbours, and to about 0.03 electron. A positive imbalance makes Vzz more positive, but uneven p orbitals, which aren't counted, often outweigh it.", "The gradient at Au is less sure than the known error says. Those of linear gold(I) were 11 to 38% too small, and those of square-planar gold(III) up to 1.9 mm/s off, most of all where the measured one is near zero.", "The remaining notes are on the crystal's structure and ground state.", "The crystal's relaxation moved far from the starting structure."]}, "run_times": {"this_property": ["r²SCAN+rVV10 single point with electric field gradients (8 atoms, 192 k-points): 11 s on 4 vCPUs (Intel Xeon).", "r²SCAN+rVV10 single point (8 atoms, 192 k-points): 14 s on 4 vCPUs (AMD EPYC).", "Together these used 1.7 vCPU-minutes."]}}